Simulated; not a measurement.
{"series": "Ni adatoms at steps of Co", "what_changes": "the step", "about": "These values are gathered from the members' own records, and the series may have further members that aren't given here. A pair of members is compared in the methods that have both. The methods disagree on it if two put it in opposite orders, each by more than any stated margin, and it's otherwise too close to tell if one is within that margin. Signs are counted likewise. A percentage is null where the mean size is within the margin. Agreement between methods doesn't show that they're right.", "quantities": [{"quantity": "barrier for hopping along the step's foot, in eV", "methods_and_checks": ["Plane-wave PAW in the DFT code. Sites and paths were searched on a learned potential that was corrected to each member's first method, and were converged in every semilocal one, while any hybrid's values are single points. The steps lie only four to six rows apart, and wider terraces weren't tried. That, the slab's thinness and its k-mesh can each move a small value by a large part of itself. A barrier for hopping is the highest saddle on the lowest route that was found from the adatom's lowest site to a copy of it, less that site's energy. Against 5 measured barriers along steps, r²SCAN+rVV10's median error is 35% (0.27 eV), and against 10 measured Ehrlich–Schwoebel barriers it is 0.15 eV (120% of their mean size), with 0.68 eV the worst. PBEsol's are 39% and 136%, and RPBE's 30% and 98%. Always guessing the median measured value would err by 18% and 0.05 eV (44%), so both miss our marks. It was noticed afterwards that one measured descent probably counts from a trap at the step's brink. Counted so, r²SCAN+rVV10's median error falls to 0.10 eV (85%), which still misses. Real steps have kinks, at which descent can be easier."], "members": [{"member": "a B step (with a triangular microfacet) of Co(0001)", "RPBE": 0.314, "r²SCAN+rVV10": 0.308}, {"member": "a B step (with a triangular microfacet) of fcc Co(111)", "RPBE": 0.207, "r²SCAN+rVV10": 0.195}, {"member": "a close-packed step of fcc Co(100)", "RPBE": 0.301, "r²SCAN+rVV10": 0.349}, {"member": "an A step (with a square microfacet) of Co(0001)", "RPBE": 0.439, "r²SCAN+rVV10": 0.409}, {"member": "an A step (with a square microfacet) of fcc Co(111)", "RPBE": 0.364, "r²SCAN+rVV10": 0.394}], "agreement": {"margin": 0.02, "r²SCAN+rVV10 against RPBE": {"on_each_member's_sign": {"agree": 5, "disagree": 0}, "on_each_pair's_order": {"agree": 8, "disagree": 0, "too_close_to_tell": 2}, "mean_difference": 0.006, "mean_absolute_difference_as_percent_of_the_mean_size": 7.8, "mean_absolute_difference_in_changes_between_members_as_percent_of_their_mean_size": 37.6}}}, {"quantity": "Ehrlich–Schwoebel barrier, by a hop, in eV", "methods_and_checks": ["Plane-wave PAW in the DFT code. Sites and paths were searched on a learned potential that was corrected to each member's first method, and were converged in every semilocal one, while any hybrid's values are single points. The steps lie only four to six rows apart, and wider terraces weren't tried. That, the slab's thinness and its k-mesh can each move a small value by a large part of itself. An Ehrlich–Schwoebel barrier is the descent's saddle less that of the terrace's hop. Against 5 measured barriers along steps, r²SCAN+rVV10's median error is 35% (0.27 eV), and against 10 measured Ehrlich–Schwoebel barriers it is 0.15 eV (120% of their mean size), with 0.68 eV the worst. PBEsol's are 39% and 136%, and RPBE's 30% and 98%. Always guessing the median measured value would err by 18% and 0.05 eV (44%), so both miss our marks. It was noticed afterwards that one measured descent probably counts from a trap at the step's brink. Counted so, r²SCAN+rVV10's median error falls to 0.10 eV (85%), which still misses. Real steps have kinks, at which descent can be easier."], "members": [{"member": "a B step (with a triangular microfacet) of Co(0001)", "RPBE": 0.442, "r²SCAN+rVV10": 0.653}, {"member": "a B step (with a triangular microfacet) of fcc Co(111)", "RPBE": 0.465, "r²SCAN+rVV10": 0.647}, {"member": "a close-packed step of fcc Co(100)", "RPBE": 0.3, "r²SCAN+rVV10": 0.202}, {"member": "an A step (with a square microfacet) of Co(0001)", "RPBE": 0.448, "r²SCAN+rVV10": 0.705}, {"member": "an A step (with a square microfacet) of fcc Co(111)", "RPBE": 0.489, "r²SCAN+rVV10": 0.746}], "agreement": {"margin": 0.02, "r²SCAN+rVV10 against RPBE": {"on_each_member's_sign": {"agree": 5, "disagree": 0}, "on_each_pair's_order": {"agree": 7, "disagree": 0, "too_close_to_tell": 3}, "mean_difference": 0.162, "mean_absolute_difference_as_percent_of_the_mean_size": 46.9, "mean_absolute_difference_in_changes_between_members_as_percent_of_their_mean_size": 195.8}}}, {"quantity": "Ehrlich–Schwoebel barrier, by exchange, in eV", "methods_and_checks": ["Plane-wave PAW in the DFT code. Sites and paths were searched on a learned potential that was corrected to each member's first method, and were converged in every semilocal one, while any hybrid's values are single points. The steps lie only four to six rows apart, and wider terraces weren't tried. That, the slab's thinness and its k-mesh can each move a small value by a large part of itself. An Ehrlich–Schwoebel barrier is the descent's saddle less that of the terrace's hop. Against 5 measured barriers along steps, r²SCAN+rVV10's median error is 35% (0.27 eV), and against 10 measured Ehrlich–Schwoebel barriers it is 0.15 eV (120% of their mean size), with 0.68 eV the worst. PBEsol's are 39% and 136%, and RPBE's 30% and 98%. Always guessing the median measured value would err by 18% and 0.05 eV (44%), so both miss our marks. It was noticed afterwards that one measured descent probably counts from a trap at the step's brink. Counted so, r²SCAN+rVV10's median error falls to 0.10 eV (85%), which still misses. Real steps have kinks, at which descent can be easier."], "members": [{"member": "a B step (with a triangular microfacet) of Co(0001)", "RPBE": 0.136, "r²SCAN+rVV10": 0.015}, {"member": "a B step (with a triangular microfacet) of fcc Co(111)", "RPBE": 0.09, "r²SCAN+rVV10": 0.094}, {"member": "a close-packed step of fcc Co(100)", "RPBE": 0.194, "r²SCAN+rVV10": 0.053}, {"member": "an A step (with a square microfacet) of Co(0001)", "RPBE": 0.265, "r²SCAN+rVV10": 0.172}, {"member": "an A step (with a square microfacet) of fcc Co(111)", "RPBE": 0.262, "r²SCAN+rVV10": 0.315}], "agreement": {"margin": 0.02, "r²SCAN+rVV10 against RPBE": {"on_each_member's_sign": {"agree": 4, "disagree": 0, "too_close_to_tell": 1}, "on_each_pair's_order": {"agree": 7, "disagree": 2, "too_close_to_tell": 1}, "mean_difference": -0.0596, "mean_absolute_difference_as_percent_of_the_mean_size": 43.5, "mean_absolute_difference_in_changes_between_members_as_percent_of_their_mean_size": 107.8}}}, {"quantity": "energy at the step's foot, from the terrace, in eV", "methods_and_checks": ["Plane-wave PAW in the DFT code. Sites and paths were searched on a learned potential that was corrected to each member's first method, and were converged in every semilocal one, while any hybrid's values are single points. The steps lie only four to six rows apart, and wider terraces weren't tried. That, the slab's thinness and its k-mesh can each move a small value by a large part of itself. It is negative where the step's foot binds the adatom more strongly than the terrace does. It wasn't checked against measurements."], "members": [{"member": "a B step (with a triangular microfacet) of Co(0001)", "RPBE": -0.58, "r²SCAN+rVV10": -0.751}, {"member": "a B step (with a triangular microfacet) of fcc Co(111)", "RPBE": -0.478, "r²SCAN+rVV10": -0.659}, {"member": "a close-packed step of fcc Co(100)", "RPBE": -0.367, "r²SCAN+rVV10": -0.652}, {"member": "an A step (with a square microfacet) of Co(0001)", "RPBE": -0.742, "r²SCAN+rVV10": -0.77}, {"member": "an A step (with a square microfacet) of fcc Co(111)", "RPBE": -0.676, "r²SCAN+rVV10": -0.695}], "agreement": {"margin": 0.02, "r²SCAN+rVV10 against RPBE": {"on_each_member's_sign": {"agree": 5, "disagree": 0}, "on_each_pair's_order": {"agree": 7, "disagree": 1, "too_close_to_tell": 2}, "mean_difference": -0.137, "mean_absolute_difference_as_percent_of_the_mean_size": 24.1, "mean_absolute_difference_in_changes_between_members_as_percent_of_their_mean_size": 72.3}}}, {"quantity": "adsorption energy at the step's foot, in eV", "methods_and_checks": ["Plane-wave PAW in the DFT code. Sites and paths were searched on a learned potential that was corrected to each member's first method, and were converged in every semilocal one, while any hybrid's values are single points. The steps lie only four to six rows apart, and wider terraces weren't tried. That, the slab's thinness and its k-mesh can each move a small value by a large part of itself. An adsorption energy is from the clean slab and the free atom, and is negative where the atom binds. Against 26 measured adsorption energies of metal atoms, nearly all on metals, r²SCAN+rVV10's median error is 26% (0.53 eV; always guessing the measured median gives 15%), and it binds too strongly in 21. That misses our mark of 10%."], "members": [{"member": "a B step (with a triangular microfacet) of Co(0001)", "RPBE": -3.872, "r²SCAN+rVV10": -4.5}, {"member": "a B step (with a triangular microfacet) of fcc Co(111)", "RPBE": -3.81, "r²SCAN+rVV10": -4.522}, {"member": "a close-packed step of fcc Co(100)", "RPBE": -3.97, "r²SCAN+rVV10": -4.493}, {"member": "an A step (with a square microfacet) of Co(0001)", "RPBE": -4.038, "r²SCAN+rVV10": -4.583}, {"member": "an A step (with a square microfacet) of fcc Co(111)", "RPBE": -4.049, "r²SCAN+rVV10": -4.524}], "agreement": {"margin": 0.02, "r²SCAN+rVV10 against RPBE": {"on_each_member's_sign": {"agree": 5, "disagree": 0}, "on_each_pair's_order": {"agree": 5, "disagree": 2, "too_close_to_tell": 3}, "mean_difference": -0.577, "mean_absolute_difference_as_percent_of_the_mean_size": 14.6, "mean_absolute_difference_in_changes_between_members_as_percent_of_their_mean_size": 89.9}}}]}